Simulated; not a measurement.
{"formula": "HoMoB4", "space_group": "Pbam", "property": "electronic permittivity and Born charges", "method": {"name": "HSE06 perturbation theory, with the ions held, on the structure from r²SCAN", "program": "our DFT code", "known_error": "In our tests of HSE06 on 19 crystals without moments, the electronic permittivity was typically 2% from the measured one, and at worst 35% too low, but no tested crystal had 4f in the core."}, "notes": ["The structure's stability wasn't tested in HSE06.", "The remaining notes are on the crystal's structure and ground state.", "Ho is calculated as trivalent, with its 4f electrons held in the core, so their moment and levels are left out. Its PAW file is pslibrary's, regenerated with an added f projector that was set by agreement with VASP.", "In an intermetallic compound, boride, carbide or silicide of a transition metal, the gap in r²SCAN can be too wide as well as too narrow."], "caution": "Some of these results are doubtful; see the notes after them.", "values": {"electronic_permittivity": null, "refractive_index": null, "principal_refractive_indices": null, "birefringence": null, "reflectance_below_the_gap": null, "electronic_polarisability_Å3_per_formula_unit": null, "electronic_permittivity_tensor": null, "born_charges_e": null}, "structure": {"cell": {"a": 6.003, "b": 11.597, "c": 3.609}, "sites": [["Ho", "4g", 0.1274, 0.1494, 0], ["Mo", "4g", 0.129, 0.4168, 0], ["B", "4h", 0.0238, 0.6937, 0.5], ["B", "4h", 0.1142, 0.5476, 0.5], ["B", "4h", 0.1333, 0.9682, 0.5], ["B", "4h", 0.2132, 0.8139, 0.5]], "relaxed_in": "r²SCAN", "starting_structure": "a calculated one from the Materials Project"}, "ground_state": {"method": "r²SCAN", "program": "our DFT code", "energy_above_hull_meV_per_atom": 0, "magnetic_order_without_4f_moments": "none"}, "notes_on_the_results": {"notes": ["The numbers that follow are only as calculated, and are too unsure to count as results. The response to a field didn't converge with the k-points of our usual mesh, and no finer one was run.", "Electronic permittivity ε∞, with the ions held: 23.91 along a, 21.00 along b and 21.86 along c, with a mean of 22.26. Well below the gap and above the vibrations, the mean gives a refractive index of 4.718, and the birefringence is 0.307.", "Born charges in e, as means over directions: Ho +4.04 (principal values +3.33, +3.88 and +4.90), Mo −3.23 (principal values −5.21, −2.28 and −2.18), B1 −0.02 (principal values −0.50, +0.16 and +0.26), B2 −0.40 (principal values −1.20, −0.17 and +0.17), B3 −0.02 (principal values −0.29, −0.19 and +0.42), B4 −0.37 (principal values −1.39, −0.36 and +0.65).", "Where the gap without exact exchange is narrow or closed, as it is here, HSE06's electronic permittivity can be far off."]}, "run_times": {"this_property": ["Our DFT code, HSE06 single point (24 atoms, 30 k-points): 2.5 min on 16 vCPUs (Intel Xeon).", "Our DFT code, HSE06 DFPT permittivity and Born charges with their ground state (24 atoms, 30 k-points): 21 min on 16 vCPUs (Intel Xeon).", "Together these used 6.3 vCPU-hours."]}}